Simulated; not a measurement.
{"formula": "Ce4YN5", "space_group": "I4/mmm", "property": "band gap", "method": {"name": "HSE06, without phonons or spin–orbit coupling", "program": "dft", "known_error": "In our tests HSE06 left no gap in two magnets that are measured to have one of about 1 eV or more."}, "notes": ["The calculation keeps the crystal's symmetry, so it could miss a gap that needs orbitals or charges to order, or atoms to pair.", "The remaining notes are on the crystal's structure and ground state.", "r²SCAN leaves the 4f electron of trivalent Ce at the Fermi level, which can make an insulator a metal. A partly filled 4f shell has several states in r²SCAN, and a calculation can end in one that is up to 0.1 eV per atom above the lowest.", "r²SCAN can give a metal moments that are too large, or that the real one lacks, and can choose the wrong order."], "caution": "The crystal's structure or ground state is in some doubt; see the notes after the results.", "structure": {"cell": {"a": 3.568, "c": 25.218}, "sites": [["Ce", "4e", 0, 0, 0.1995], ["Ce", "4e", 0, 0, 0.4019], ["Y", "2a", 0, 0, 0], ["N", "2b", 0, 0, 0.5], ["N", "4e", 0, 0, 0.0969], ["N", "4e", 0, 0, 0.3002]], "relaxed_in": "r²SCAN", "starting_structure": "a calculated one from the Alexandria database"}, "values": {"band_gap_eV": 0.0, "sizes_of_the_largest_moments_within_atomic_spheres_μB": {"Ce": 0.86}}, "ground_state": {"method": "r²SCAN", "program": "dft", "energy_above_hull_meV_per_atom": 12, "band_gap_eV": 0.0, "magnetic_order": "antiferromagnetic", "kind_of_order_is_decided_in_this_method": false}, "notes_on_the_results": {"notes": ["The remaining notes are on the crystal's structure and ground state.", "The magnetic order is undecided, since the lowest states are too close to rank with confidence."]}, "run_times": {"this_property": ["HSE06 single point with band energies (20 atoms, 98 k-points, bands at 8 k-points, spin-polarised): 57 min on 16 vCPUs (Intel Xeon).", "HSE06 single point with band energies (20 atoms, 98 k-points, bands at 8 k-points, spin-polarised): 18 min on 32 vCPUs (Intel Xeon).", "PBEsol+U single point, 2 runs (20 atoms, 16 k-points, spin-polarised): 41 to 95 s each on 4 vCPUs (Intel Xeon).", "PBEsol+U search for the lowest filling of the orbitals (20 atoms, 16 k-points, spin-polarised, light settings): 24 min on 4 vCPUs (Intel Xeon).", "Together these used 27 vCPU-hours."]}}